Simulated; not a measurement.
{"formula": "ZnF2", "space_group": "P4_2/mnm", "property": "the optical frequencies, with the atoms that move in each", "method": {"name": "lattice dynamics at Γ, starting from the crystal as relaxed in vdW-DF-cx", "program": "VASP 6.6.1", "run_in": "vdW-DF-cx", "as_run": ["VASP calculated the vibrations at Γ from displacements in vdW-DF-cx, for the relaxed crystal."], "in_general": "The harmonic frequencies at the zone centre of the primitive cell are calculated in the ground state's own method and magnetic order, for a metal or an insulator. They leave out the longitudinal shift, anharmonicity and the rest of the zone, so they can't show that a crystal is stable. Against 15 or more crystals' measurements, r²SCAN's and HSE06's highest frequency was typically 2 or 3% off, more if soft. Our DFT code gives the force constants, or VASP the forces on displaced atoms, from which our own scripts take them. The scripts impose the crystal's symmetry and the acoustic sum rule, and find the modes."}, "notes": ["VASP calculated the vibrations at Γ from displacements in vdW-DF-cx, for the relaxed crystal."], "values": {"lowest_optical_vibration_at_Γ_in_cm⁻¹": 52, "highest_vibration_at_Γ_without_the_longitudinal_shift_in_cm⁻¹": 502}, "structure": {"cell": {"a": 4.733, "c": 3.143}, "sites": [["Zn", "2a", 0, 0, 0], ["F", "4f", 0.3035, 0.3035, 0]], "relaxed_in": "vdW-DF-cx", "starting_structure": "a measured one from the Crystallography Open Database"}, "notes_on_the_results": {"notes": ["Optical vibrations at Γ in cm⁻¹, each with the element that has the largest share of its kinetic energy: 52 (100% F), 114 (84% Zn), 158 (×2, 74% F), 238 (×2, 99% Zn), 239 (×2, 100% F), 241 (100% F), 289 (63% F), 329 (100% F), 352 (84% F), 375 (×2, 88% F), 502 (100% F). In a polar crystal these are the transverse frequencies.", "Each element's frequency in cm⁻¹, if one of its atoms moved in every primitive cell, all in step, with the other atoms held, as a root mean square over sites and directions: Zn 191 and F 286. That leaves out the forces between an atom and its own copies, the nearest 3.1 Å away, so an atom that moved alone could be far faster. The root mean square of all the frequencies at Γ, with the three acoustic ones as zero, is 258 cm⁻¹."]}, "run_times": {"this_calculation": ["VASP, vdW-DF-cx forces in one displaced cell for Γ phonons, 5 runs (6 atoms, 175 k-points): 34 to 59 s each on 16 vCPUs, summing to 3.5 min."]}}